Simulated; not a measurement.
{"formula": "BaHf(PO4)2", "space_group": "P-3", "property": "orbital make-up of the electronic states", "method": {"name": "r²SCAN, with Löwdin's projections of the states", "program": "our DFT code", "known_error": "In our tests on 61 crystals, our DFT code and VASP agreed within 0.05 eV on a centre and 1 point on a share nine times in ten, but another choice of orbitals often changes a share by 10 to 60% of itself, and typically moves a centre by 0.1 eV, or by 0.3 for an early metal's d and 0.7 for a metal's p."}, "notes": ["Our DFT code projects the states on free atoms' orbitals, made orthogonal by Löwdin's method, and our own script averages over energy, so counts and shares are approximate.", "A shell's centre is the mean energy of the middle 80% of its filled states, over all its element's atoms, and its marks are the means around their 10% and 90% points. Its count includes its share of the bonds, so a formally empty shell has one too.", "What a shell has below the lowest energy that is counted, as in the 2s bands of N, O and F, is left out, so its count can be short.", "Energies are from the valence-band top, and states are counted down to −12 eV, or −17 for Ba 5p. A shell may have gaps between its marks, so its centre is a mean and needn't be a level. Weight in a distant band can pull a mark far out, and the centre too.", "The shares of the highest filled and the lowest empty state are means over any states that are degenerate with them. Those within 0.3 eV can differ, since a flatter band nearby can outweigh that state.", "The rest of the states lies in shells that aren't named, such as most elements' outer s, or in no orbital, as between the atoms. Most metals' empty p shells aren't projected on, so their neighbours' counts and shares take in part of that weight.", "The empty d shell of Ba is projected on for the shares, and not for the counts.", "The d shell of Ba is wide enough to take in part of the neighbours' states, so its weight in the filled states can be too high.", "These states are calculated without spin–orbit coupling, which would split Ba 5p and Hf 5d.", "The remaining notes are on the crystal's structure and ground state.", "The gap in r²SCAN is typically 20 to 30% too narrow, by our tests."], "structure": {"cell": {"a": 5.118, "c": 7.669}, "sites": [["Ba", "1a", 0, 0, 0], ["Hf", "1b", 0, 0, 0.5], ["P", "2d", "1/3", "2/3", 0.263], ["O", "2d", "1/3", "2/3", 0.0664], ["O", "6g", 0.0997, 0.3523, 0.3333]], "relaxed_in": "r²SCAN", "starting_structure": "a calculated one from the Alexandria database"}, "values": {"filled_shells": {"Ba 5p": {"electrons_per_atom": 6.0, "centre_eV": -10.23, "lower_mark_eV": -10.4, "upper_mark_eV": -9.8}, "Hf 5d": {"electrons_per_atom": 1.7, "centre_eV": -4.16, "lower_mark_eV": -7.5, "upper_mark_eV": -1.4}, "P 3p": {"electrons_per_atom": 1.0, "centre_eV": -4.83, "lower_mark_eV": -6.4, "upper_mark_eV": -2.2}, "O 2p": {"electrons_per_atom": 5.1, "centre_eV": -2.54, "lower_mark_eV": -6.2, "upper_mark_eV": -0.4}}, "shares_within_0.3_eV_of_the_valence_band_top_percent": {"O 2p": 96, "Ba 5d": 1, "P 3p": 1, "Hf 5d": 1, "the rest": 2}, "shares_within_0.3_eV_of_the_conduction_band_bottom_percent": {"Hf 5d": 74, "O 2p": 9, "P 3p": 5, "Ba 5d": 4, "the rest": 7}, "shares_of_the_highest_filled_state_percent": {"O 2p": 97, "Hf 5d": 1, "P 3p": 1, "the rest": 2}, "shares_of_the_lowest_empty_state_percent": {"Hf 5d": 64, "O 2p": 8, "P 3p": 8, "Ba 5d": 4, "the rest": 15}}, "ground_state": {"method": "r²SCAN", "program": "our DFT code", "energy_above_hull_meV_per_atom": 0, "magnetic_order": "none"}, "notes_on_the_results": {"notes": ["The highest energy at which Ba 5p holds most of the states is −10.09 eV, and the next band begins 1.65 eV above that."]}, "run_times": {"this_property": ["Our DFT code, r²SCAN single point with density of states, 2 runs (12 atoms, 144 k-points, 1,352-point k-mesh for the density of states): 15 to 19 s each on 16 vCPUs (AMD EPYC).", "Of these, the runs added for the analysis of the shells (methods run: r²SCAN) used 5.1 vCPU-minutes.", "Of these, the runs added for the analysis of the band edges (methods run: r²SCAN) used 4.0 vCPU-minutes.", "A calculation may also rest on runs that weren't added for it."]}}